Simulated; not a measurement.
{"property": "adsorption energy beyond DFT", "adsorbate": "HCl", "adsorbate_name": "hydrogen chloride", "adsorbate_formula": "HCl", "surface": "α-quartz SiO₂(0001) with 9.7 geminal silanols per nm²", "series": ["Adsorption of the hydrides of Si, P, S and Cl on α-quartz SiO₂(0001) with 9.7 geminal silanols per nm², changing the element", "Adsorption of the hydrogen halides on α-quartz SiO₂(0001) with 9.7 geminal silanols per nm², changing the halogen", "Adsorption of chlorinating gases on α-quartz SiO₂(0001) with 9.7 geminal silanols per nm², changing the gas", "Adsorption of HCl on hydroxylated SiO₂, changing its form and face", "Adsorption of HCl on α-quartz SiO₂(0001), changing how the surface is ended"], "definition": "The energy of the slab with one adsorbate, less those of the relaxed clean slab and the free adsorbate, so that a negative one means binding. It has no zero-point, thermal or spin–orbit term.", "slab": "The slab was cut from the bulk crystal, with five planes of Si. Its lowest layers are held at the bulk's places, and their cut bonds are capped with OH. Its top was annealed with the learned potential PET-MAD-S 1.6, and r²SCAN+rVV10 then chose among several forms. Its cell has 35 Si, 84 O and 28 H, and one adsorbate on one side, which is 0.70 per nm².", "structures": "A value beyond DFT is from single points on r²SCAN+rVV10's lattice and structures, and not at its own minimum. The structure with the adsorbate is the lowest found in which it stays whole, from poses that learned potentials proposed. No atom of it is within bonding distance of the surface. It donates 1 hydrogen bond and accepts 1 hydrogen bond.", "methods": {"RPA": "Exact exchange and the RPA's correlation on PBEsol's orbitals, with PAW, cutoffs of 570 eV for the orbitals and 200 eV for the response, and the DFT code's own corrections for that cutoff and for the mesh. It takes the whole slab, without spin, in a cell 22 Å high, with the Γ point, and the free adsorbate in a box. rSE adds renormalised single excitations.", "CCSD(T)-corrected": "The slab's value in RPA+rSE, plus CCSD(T)'s less RPA+rSE's on the slab's atoms that lie round the adsorbate, which are cut alike from the clean slab. With H on their 12 cut bonds they make a cluster of 4 separate pieces, H8O6Si3, H8O4Si3 and 2 × H2O. CCSD(T) is MP2, extrapolated from triple- and quadruple-zeta sets with half of the counterpoise correction, plus its difference from MP2 in the smaller set, with frozen cores, frozen natural orbitals and a tolerance of 1 meV. The sets are correlation-consistent, with diffuse functions on Cl and O. The cluster's RPA is extrapolated like its MP2, and its functionals take the larger set.", "the functionals": "Plane-wave PAW DFT, with a dipole correction and Gaussian smearing of 0.01 eV, extrapolated to none. r²SCAN+rVV10 relaxed the slabs at a cutoff of 570 eV with the Γ point. rev-vdW-DF2, RPBE-D3, HSE06-D3 and ωB97M-V are self-consistent single points on those structures, at 510 eV (570 for ωB97M-V). D3 is the dftd3 library's, with zero damping for RPBE and Becke–Johnson damping for HSE06. The free adsorbate is in a box, at Γ. The DFT code's cutoffs are the middle of a smooth edge, and its single points have its search for lower electronic states. The slab's runs have no spin, and that with the adsorbate was tested for a magnetic state."}, "known_errors": {"beyond DFT": "This sort of face and adsorbate is unchecked against measurements. Against 14 measured energies of small molecules on hydroxylated silica, CCSD(T)-corrected erred by 0.43 eV (79%) on average, nearly all by binding too strongly, which missed our marks; r²SCAN+rVV10 erred by 0.51 eV (95%) in the same cases. All but one set a powder against the best site of one patch of glass, which is a hollow or a strained Si. In tests of convergence alone, a finer mesh or a higher response cutoff moved the RPA by 0.01 eV (1%) on average. A larger cluster moved the corrected value by 0.01 eV (1%). It also keeps the difference between RPA+rSE in plane waves and in Gaussians, which was 0.02 eV (2%) on average and 0.09 eV at most.", "the functionals": "Against 14 measured energies of small molecules on hydroxylated silica, r²SCAN+rVV10 failed our check. It missed them by 0.51 eV on average (95% of their mean), mostly binding too strongly, and changes between like cases by 0.30 eV (326%). The other methods' errors in the energies were 83% in rev-vdW-DF2, 78% in RPBE-D3, 101% in HSE06-D3 and 93% in ωB97M-V. All but one of those cases set a powder against the best site of a small patch of glass, which has deep hollows and strained Si. They leave out additions across a Si–O bond, by a rule made after the first results. On quartz, the one crystal, r²SCAN+rVV10's error was 5%. None of those adsorbates had Cl. In 76 adsorptions of molecules on silicon and, less often, its oxide and nitride, mostly weak ones, the mean differences from our values corrected to CCSD(T) were 8% (0.05 eV) for r²SCAN+rVV10, 10% for rev-vdW-DF2, 12% for ωB97M-V, 15% for RPBE-D3 and 17% for HSE06-D3. In 70 random cases, two searches that were at least as thorough as this one differed by over 0.05 eV in five (by up to 1.2 eV, or about 50%), and in a sixth only one of them found a minimum with the molecule whole. So a lower structure is missed in a few per cent or more. In 25 cases, 1.3 to 2 times the area moved the energy by 0.02 eV on average (1%), and 0.19 at most. In 27 cases on nine crystalline faces, a slab half as thick again moved it by 0.01 eV on average (1%) and 0.08 at most, but on rutile TiO₂(110) the thickness moved it by up to 0.3 eV (12%)."}, "adsorption_energy_eV": {"CCSD(T)-corrected": -0.2, "RPA+rSE": -0.2, "RPA": -0.11, "r²SCAN+rVV10": -0.31, "rev-vdW-DF2": -0.29, "RPBE-D3": -0.21, "HSE06-D3": -0.33, "ωB97M-V": -0.19}, "agreement": "All the methods agree on the sign.", "parts_of_RPA+rSE_eV": {"without_correlation": 0.36, "RPA_correlation": -0.47, "single_excitations": -0.09}, "the_cluster": {"adsorption_energy_on_it_alone_eV": {"r²SCAN+rVV10": -0.13, "ωB97M-V": -0.03, "Hartree–Fock": 0.32, "MP2": -0.08, "RPA": 0.05, "RPA+rSE": -0.03, "CCSD(T)": -0.03}, "the_slab's_CCSD(T)_value_with_r²SCAN+rVV10_in_place_of_RPA+rSE_eV": -0.21, "whole_counterpoise_correction_of_extrapolated_MP2_eV": 0.011, "largest_T1_diagnostic": 0.012, "structure": {"about": "In Å, with z along the outward normal. The cluster's last 12 H are its caps.", "adsorbate": ["Cl 0.00 0.00 0.00", "H -0.78 0.24 -1.05"], "cluster": ["Si -4.01 0.24 -5.05", "Si 0.62 -1.32 -4.98", "Si -0.32 3.38 -4.99", "O -2.98 1.38 -4.56", "O 1.66 -0.23 -4.42", "O 0.14 -2.17 -3.69", "O -0.79 2.51 -3.70", "Si -1.11 -3.10 -3.24", "Si -2.11 1.71 -3.24", "Si 2.68 0.09 -3.20", "O -2.09 -2.21 -2.28", "O -2.99 2.70 -2.27", "O 2.60 -3.78 -2.23", "O 1.97 1.08 -2.12", "H -3.04 -2.46 -2.28", "H -3.94 2.49 -2.22", "H 1.64 -3.97 -2.22", "H 1.43 0.72 -1.39", "O -1.61 0.40 -2.43", "O 3.38 -1.19 -2.51", "O 2.48 3.67 -2.48", "O -0.38 -4.33 -2.50", "H -1.97 -0.52 -2.49", "H 2.96 -2.06 -2.34", "H 2.13 2.77 -2.28", "H -0.78 -5.21 -2.33", "H -3.34 -0.61 -6.06", "H -5.22 0.86 -5.65", "H -4.40 -0.52 -3.84", "H 1.28 -2.17 -6.00", "H -0.58 -0.71 -5.62", "H 0.33 2.54 -6.04", "H -1.51 4.02 -5.61", "H 0.67 4.37 -4.51", "H -1.90 -3.44 -4.45", "H 3.82 0.87 -3.74", "H 3.14 -4.30 -2.82", "H 2.01 4.38 -2.91"]}}, "run_times": ["r²SCAN+rVV10 and ωB97M-V on capped clusters or the free adsorbate, in a quadruple-zeta basis, in the DFT code (40 atoms): 10 s on one H200.", "r²SCAN+rVV10 and ωB97M-V on capped clusters or the free adsorbate, in a quadruple-zeta basis, in the DFT code (2 atoms): 3 s on 16 vCPUs (AMD EPYC).", "MP2 on capped clusters or the adsorbate, in triple- and quadruple-zeta bases, in the DFT code (40 atoms): 115 s on one H200.", "MP2 on capped clusters or the adsorbate, in triple- and quadruple-zeta bases, in the DFT code (2 atoms): 4 s on 16 vCPUs (AMD EPYC).", "the RPA on PBEsol's orbitals, for capped clusters or the adsorbate, in triple- and quadruple-zeta bases, in the DFT code (40 atoms): 110 s on one H100.", "the RPA on PBEsol's orbitals, for capped clusters or the adsorbate, in triple- and quadruple-zeta bases, in the DFT code (2 atoms): 3 s on 16 vCPUs (AMD EPYC).", "CCSD(T) on capped clusters or the free adsorbate, in a triple-zeta basis, in the DFT code (40 atoms): 30 s on one H200.", "CCSD(T) on capped clusters or the free adsorbate, in a triple-zeta basis, in the DFT code (2 atoms): 2 s on 16 vCPUs (AMD EPYC).", "the RPA on PBEsol's orbitals, in the DFT code, 3 runs (2 to 149 atoms): 21 to 61 s each on one H200."]}